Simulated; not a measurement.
{"material": "amorphous Ta₅₅Al₁₈Nb₁₆Hf₁₁ oxide", "nominal_atomic_percent": {"Al": 5.51, "Hf": 3.37, "Nb": 4.9, "O": 69.37, "Ta": 16.85}, "how_its_cells_were_made": "The learned potential PET-MAD-S 1.6 cooled 6 melts of about 101 atoms (starting temperature 3800 to 4200 K) at 83 to 93 K/ps, with its pressure corrected to DFT's, to 45% of their starting temperature, and then to 300 K in a few ps. VASP, in r²SCAN+rVV10 without spin, then relaxed each glass's atoms and volume at 0 K. Springs kept the hot anions from pairing. So fast a quench leaves more disorder than a real glass has, and the composition may really crystallise or unmix.", "cell": "Number 2 of 6. One cell's values scatter about the glass's.", "atoms_in_the_cell": {"Al": 5, "Hf": 4, "Nb": 5, "O": 68, "Ta": 16}, "structure": {"method": "A learned potential's quench, last relaxed in r²SCAN+rVV10 by our DFT code.", "cubic_cell_side_angstrom": 10.881, "positions_angstrom": {"Al": [[2.62, 6.77, 10.74], [10.66, 4.65, 7.16], [8.86, 8.58, 3.7], [2.03, 0.73, 8.78], [0.51, 1.75, 6.61]], "Hf": [[8.26, 3.14, 6.57], [10.12, 3.29, 1.58], [5.37, 3.66, 4.26], [0.14, 0.98, 3.65]], "Nb": [[2.17, 3.84, 9.69], [9.7, 2.22, 9.43], [6.99, 2.94, 1.36], [5.76, 9.7, 5.55], [5.84, 4.37, 9.2]], "O": [[10.39, 5.21, 1.18], [1.89, 5.57, 2.76], [1.43, 2.3, 4.92], [7.91, 9.77, 4.87], [7.48, 3.92, 4.87], [4.03, 10.46, 5.78], [7.22, 0.92, 1.36], [10.25, 9.95, 3.66], [10.34, 3.54, 3.74], [5.54, 5.33, 5.24], [6.76, 5.59, 10.58], [8.24, 4.17, 2.37], [1.7, 7.78, 5.64], [9.19, 5.3, 6.11], [10.0, 8.05, 5.18], [4.57, 2.33, 5.56], [3.98, 6.35, 0.99], [8.55, 1.43, 7.72], [8.58, 2.91, 0.25], [6.64, 3.54, 7.78], [5.62, 8.45, 9.68], [5.48, 7.99, 4.85], [8.06, 6.77, 3.87], [7.99, 9.74, 2.47], [3.1, 8.5, 10.48], [1.3, 5.0, 5.89], [9.32, 9.27, 7.39], [1.47, 8.3, 2.8], [8.57, 7.02, 8.72], [1.26, 10.35, 9.82], [1.09, 7.54, 0.46], [6.75, 10.47, 6.98], [9.35, 1.39, 2.6], [0.01, 6.45, 7.55], [10.38, 9.7, 0.75], [0.15, 2.94, 10.6], [4.03, 4.1, 9.07], [1.72, 10.59, 4.58], [2.43, 2.01, 9.94], [7.99, 1.4, 5.18], [3.58, 3.04, 1.06], [6.46, 2.25, 3.16], [1.12, 4.01, 8.22], [0.24, 1.41, 8.4], [5.98, 6.18, 8.29], [2.19, 1.18, 7.0], [5.99, 3.09, 10.67], [2.39, 6.16, 9.11], [2.41, 8.48, 7.94], [2.09, 4.95, 0.35], [10.39, 0.53, 5.78], [9.29, 3.82, 8.43], [10.71, 5.85, 3.86], [9.71, 7.73, 2.33], [1.11, 0.22, 1.92], [4.98, 8.56, 7.21], [10.3, 3.1, 6.33], [5.8, 10.76, 3.93], [3.72, 10.87, 8.79], [8.94, 0.58, 10.13], [7.93, 8.65, 10.81], [3.18, 10.7, 0.82], [3.44, 1.27, 3.31], [7.43, 7.33, 6.43], [1.15, 2.61, 2.29], [5.44, 4.34, 2.29], [3.33, 4.06, 3.8], [3.69, 6.18, 6.75]], "Ta": [[3.18, 1.14, 5.28], [3.99, 9.09, 8.84], [2.0, 6.76, 7.29], [9.21, 7.39, 6.9], [7.48, 0.55, 3.42], [8.8, 5.14, 4.06], [1.25, 4.31, 4.18], [1.51, 9.6, 0.56], [3.55, 4.77, 1.88], [2.69, 1.43, 1.63], [8.63, 10.81, 6.53], [0.25, 6.68, 2.02], [5.49, 6.77, 6.38], [7.06, 7.25, 9.78], [8.64, 10.21, 0.65], [0.87, 8.92, 4.43]]}}, "density": {"method": "The volume that VASP's r²SCAN+rVV10 gave after the learned potential's quench.", "known_error": "It was 4% from the measured density (root mean square) in 45 oxide glasses and dense films.", "g_per_cm3": 6.83}, "thermal_conductivity": {"method": "Calculated by the harmonic theory of Allen and Feldman, in r²SCAN+rVV10 without spin, by our plane-wave PAW DFT code. That relaxed the cell's atoms again at its volume, to 0.003 eV/Å, and found its force constants by perturbation theory, at 500 eV and Γ. They were interpolated to 4×4×4 wavevectors, with the long-ranged forces of the Born charges. A mode's diffusivity sums its couplings to the others by the heat flux, and we gave that sum's delta function a Gaussian's standard deviation of 1.2 meV, which is four spacings of the lower half of the modes. The modes have Bose–Einstein statistics, and the structure is frozen at every temperature. Anharmonicity, the long free paths of sound waves, any electrons' heat and a film's interfaces are left out.", "known_error": "It usually reads low, and it failed its check on films. For about 55 bulk oxide glasses at room temperature, it gave a median 0.8 of the measured value, and 0.65 to 1.1 for eight in ten. About a quarter of those were measured as diffusivities, which we multiplied by our own heat capacities. For 19 oxide and nitride films the median was 0.8 too, but that range was 0.5 to 1.6, and it predicted the changes between one laboratory's films no better than assuming none. In–Zn and In–Ga–Zn oxides read 0.45 to 0.75, and no oxide of Hf or Zr could be checked. Other temperatures are nearly unchecked, and the cold values can be much lower still, as Si₃N₄'s was at 100 K.", "cautions": ["Some of these results are doubtful; see the notes after them."], "at_300_k_w_per_m_k": 0.725, "along_x_y_and_z_at_300_k_w_per_m_k": [0.694, 0.767, 0.714], "by_temperature_w_per_m_k": {"100 K": 0.343, "150 K": 0.482, "200 K": 0.587, "250 K": 0.666, "300 K": 0.725, "400 K": 0.802, "500 K": 0.846, "600 K": 0.874}, "notes_on_the_results": {"cautions": ["In this cell, some interpolated modes away from Γ are imaginary, and are left out."]}}, "dielectric_response": {"method": "Perturbation theory in r²SCAN+rVV10 by our DFT code, on a shifted 2×2×2 mesh, with the ions' part from the harmonic modes at Γ. One soft mode can dominate that part in a cell.", "known_error": "These weren't themselves checked against measurements. In 356 oxide cells both constants were a median 2% above those of a method in VASP, whose static constant erred by about 25% against measured oxides. That one was 1.6 to 1.8 times too high for five of nine films with much La or Zr, and only 0.4 to 0.6 of the four highest measured constants, those of Nb₂O₅, SrTa₂O₆, LaLuO₃ and a bismuth borate.", "electronic_dielectric_constant": 4.19, "static_dielectric_constant": 17.7, "mean_born_charges_e": {"Al": 3.34, "Hf": 5.05, "Nb": 6.03, "O": -2.38, "Ta": 5.91}}, "run_times": ["r²SCAN+rVV10 relaxation, perturbation theory with a field and Allen–Feldman sums in our DFT code (98 atoms): 617 s on 16 vCPUs (Intel Xeon)."]}